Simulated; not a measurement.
{"formula": "TiRhGa2", "space_group": "Cmcm", "property": "optical response and colour of a metal", "method": {"name": "r²SCAN", "program": "dft", "known_error": "In our tests on 21 metals, its reflectance near 633 nm missed the measured one by 4 percentage points in the median, but by 19 to 28 in copper, TiN and AuAl₂, and in an earlier test by 38 in VN."}, "notes": ["The spectrum is that of independent particles, without local fields or spin–orbit coupling. The free electrons' damping isn't calculated, but taken as 0.1 eV. The transitions between bands are smeared by 0.1 eV, and their lifetimes, which would smooth peaks and dips, are left out.", "A reflectance is a flat surface's at normal incidence, and the colour is that of its mirror reflection in daylight. They and ε are means over polarisations. The film is free-standing and has that mean ε, and the sunlight is AM1.5G. The sphere is far smaller than the wavelength, and a value for a range is a mean over photon energy. The dip is the lowest clear local minimum from 390 to 750 nm, and its place is only rough.", "The lowest plasmon is taken as the first energy at which ε₁ rises through zero with an ε₂ under 2, or under 5 if that zero is sharp. The strongest peak of energy loss can lie far higher. Over 8 eV ε₁ often grazes zero, so the plasmon can be many eV wide, and another zero could have counted. Its energy hasn't been tested against measurement."], "structure": {"cell": {"a": 4.121, "b": 9.514, "c": 6.249}, "sites": [["Ti", "4c", 0, 0.0795, 0.25], ["Rh", "4c", 0, 0.8027, 0.25], ["Ga", "8f", 0, 0.3709, 0.043]], "relaxed_in": "r²SCAN", "starting_structure": "a calculated one from the Alexandria database"}, "values": {"unscreened_plasma_energy_of_free_electrons_eV": 3.88, "least_unscreened_plasma_energy_over_polarisations_eV": 2.86, "polarisation_of_plasmon_and_onset": "along a", "lowest_plasmon_eV": 16.67, "interband_onset_eV": null, "reflectance_percent": {"450 nm": 49, "550 nm": 49, "633 nm": 54, "650 nm": 54}, "permittivity_at_633_nm": {"ε1": 0.56, "ε2": 20}, "dip_in_reflectance": {"wavelength_nm": 490, "reflectance_percent": 45}, "interband_ε2": {"0.5 eV": 30, "0.75 eV": 31, "1 eV": 43, "1.25 eV": 35, "1.5 eV": 22, "2 eV": 19, "3 eV": 18, "5 eV": 8.0}, "colour_CIELAB": {"L*": 76, "a*": 4, "b*": 2, "C*": 5}, "sunlight_absorbed_by_an_opaque_piece_percent": 44, "daylight_through_a_10_nm_film_percent": 26, "width_of_hyperbolic_range_eV": 0.0, "absorption_of_a_small_sphere_in_water_um2_per_um3": {"400 to 700 nm": 13, "700 to 1350 nm": 5.1}, "mean_interband_ε2_from_800_to_2500_nm": 33}, "ground_state": {"method": "r²SCAN", "program": "dft", "energy_above_hull_meV_per_atom": 111, "magnetic_order": "none"}, "notes_on_the_results": {"notes": ["The free electrons' plasma energy is 3.88 eV (4.6 along a, 4.0 along b and 2.9 along c). The plasmon is given for light polarised along a, where the crystal conducts best. That polarisation's ε₁ first rises through zero at 1.71 eV, but with an ε₂ of 16 that is too damped to count as a plasmon. The lowest zero that is sharp, or has little loss, is the plasmon at 16.67 eV.", "Up to 8 eV, the mean ε₂ of the transitions between bands has local peaks of 46 at 1.1 eV and 19 at 2.8 eV. For light polarised along a, the ε₂ of the transitions between bands is already over 1 at 0.3 eV, the lowest energy that is looked at, so no onset is given. A clear window, in which it stays under 1 just above the plasmon, is looked for only where the plasmon lies under 5 eV.", "At 633 nm, by axis, ε is −0.22 + 15i along a, −4.7 + 21i along b and 6.6 + 25i along c. Depending on the polarisation, it reflects 49% along a, 59% along b and 54% along c, a contrast of 10 points.", "The absorption of a small sphere of it in water has no strong, clear peak between 0.5 and 5 eV, but rises to 66 μm² per μm³ by 5 eV. The sphere's plasmon needs ε₁ near −3.5 and a small ε₂.", "From 2.84 eV to 4.18 eV, ε₁ is negative for one polarisation and positive for another, and that is the widest of several such stretches. But to count as hyperbolic it has to be larger in size than ε₂ in both, and no such range is 0.05 eV wide. Within that stretch it comes nearest at 3.17 eV, where ε is 6.5 + 21i along a, −0.46 + 13i along b and −5.5 + 18i along c."]}, "run_times": {"this_property": ["r²SCAN single point with independent-particle optics (8 atoms, 540 k-points, 270-point k-mesh for the optics, 114 bands, k·p interpolation between the k-points): 78 s on 4 vCPUs (Intel Xeon)."]}}